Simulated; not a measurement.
{"material": "amorphous SiO₂/largely crystalline HfO₂ with an oxide layer of 75% Ho and 25% Ti", "family": "dipole layers between amorphous silica and largely crystalline hafnia", "design": {"dopant": "Ti", "codopant": "Ho", "share": 75}, "added_cations_1e14_per_cm2": {"Ho": 5.44, "Ti": 1.81}, "method": "Learned potentials made this structure. NEP89 quenched the two films, and PET-MAD relaxed them, and then, with every mass set to 25 u, melted the middle of the stack at 5000 K, held it at 3200 K for 4.5 ps, cooled it to 1400 K in 9 ps and then to 100 K, and relaxed it. r²SCAN in our DFT code at 500 eV (PAW, Γ point, dipole correction) then relaxed it for up to 12 steps, towards 0.12 eV/Å. Atoms tagged 0 stayed where the potentials put them, and those tagged 2 moved as one body. The undoped stacks' and crystalline oxides' values were calculated beforehand in our DFT code, with the same PAW files. A threshold shift is the vacuum step of a blank, which is the same stack with a layer of HfO₂, less this stack's. The learned potential is poor for open 4f shells, so it melted Y in place of Ho, and only the DFT relaxation tells the two apart. There Ho is trivalent, with its 4f electrons held in the core, so their levels are left out of the gap.", "check_against_measurements": "This method missed its check: for six elements, differences between mean shifts were 0.32 V off, where 0.25 was allowed and predicting no change gives 0.44. That supports a large change's direction, and not its size. The other quantities are unchecked. No measured shift was compared for Ho. Measured with Ti alone, in other stacks: about +0.25 V for 1 nm of its oxide (Maeng et al., Applied Physics Letters 96, 082905, 2010).", "limits": "There is no silicon channel, gate metal or fixed charge, and the layer was put at the interface by hand. The potentials have no explicit long-range electrostatics. PET-MAD's energies favour large dipoles more than r²SCAN's do, so it probably exaggerates differences between layers. The slab's free faces can set its gap. The melt's height is fixed by an assumed volume for each oxide, which the added thickness mostly repeats.", "note": "This is one small glass. Its step scatters from glass to glass by 0.6 to 1.2 V, depending on the layer, so only the mean of many is a prediction. A state's shares are as our DFT code divides it among the atoms, and another division would give other shares.", "caution": "Some of these results are doubtful; see the notes after them.", "zero_of_the_shifts": "The blank only adds HfO₂ to HfO₂, which should shift nothing, yet its vacuum step lies 0.26 ± 0.05 V from that of the stack with no layer, for an unknown cause. So the zero of these shifts is unsure by about that much, and those from the blank were mostly more negative than the measured ones. This layer's mean shift is negative from the blank and positive from the stack with no layer, so the calculation doesn't show which way it moves a threshold.", "threshold_shift_of_all_cells_V": {"mean": -0.199, "standard_error": 0.074, "cells": 127, "mean_from_the_stack_with_no_layer": 0.061}, "r2SCAN": {"vacuum_step_hafnia_less_silica_eV": -1.522, "slab_gap_eV": 3.535, "highest_filled_state_shares": {"O": 0.96, "Si": 0.02, "Hf": 0.01, "Ho": 0.01, "Ti": 0.0}, "lowest_empty_state_shares": {"O": 0.23, "Si": 0.0, "Hf": 0.09, "Ho": 0.02, "Ti": 0.66}, "threshold_shift_V": -0.123, "largest_force_left_eV_per_angstrom": 1.755, "dopants": {"Ho": {"effective_coordination_number": 5.46, "oxygen_bond_angstrom": 2.27, "share_of_its_oxygens_on_Si": 0.56, "share_of_its_oxygens_on_Hf": 0.56}, "Ti": {"effective_coordination_number": 3.92, "oxygen_bond_angstrom": 1.816, "share_of_its_oxygens_on_Si": 0.0, "share_of_its_oxygens_on_Hf": 0.88}}, "Si_O_Si_bridges": 42, "oxygens_on_one_Si": 13, "O_O_bonds": 0}, "structure_from_the_learned_potentials": {"cell_angstrom": [10.5, 10.5, 29.0], "elements": "O O O O O O Si Si Si O O O Si O Si Si Si Si O O O O O Si O O O Si O O Si O O O Si O O O Si O O Si O O O O O Si Si O Si O O O O O Si O O Si O Si O Si Si Si O O Si O O O O Hf Hf O Hf Hf O O Hf O O O Hf O O O O O O O Hf O Hf O O O O O Hf Hf O O O Hf Hf Hf O Hf O Hf O O O Hf O Hf O O O O O Hf O O O O O Hf O O Hf O Hf O O O Hf O O Hf Hf O O O O O Ho O Ho O Ho O O Ti O O Ti O Ho O Ho Ho O", "tags": "110011000000110100011000011101011011011011000001000010111000010101010111122221121222212121222121212221222112111121121212212111122212111111112212111111111111111111111", "positions_angstrom": [[0.491, 5.91, 12.46], [2.33, 5.932, 10.444], [2.245, 6.961, 5.922], [9.739, 0.756, 5.135], [1.047, 1.453, 11.173], [5.234, 4.246, 12.048], [4.377, 3.445, 6.703], [8.325, 4.834, 6.484], [2.793, 5.748, 6.85], [3.972, 4.904, 6.071], [1.731, 2.239, 8.774], [9.006, 8.667, 5.463], [8.149, 9.723, 11.454], [7.215, 10.157, 10.13], [6.05, 4.673, 8.712], [10.316, 9.541, 15.392], [5.438, 9.182, 6.54], [8.047, 7.608, 6.26], [8.058, 1.578, 6.906], [3.221, 2.949, 10.798], [3.891, 7.935, 10.496], [2.16, 9.079, 7.673], [0.265, 2.458, 6.712], [9.608, 6.411, 8.495], [4.755, 3.789, 8.264], [6.951, 4.09, 9.962], [4.618, 9.356, 12.626], [0.789, 10.358, 11.091], [3.973, 8.956, 5.864], [7.613, 5.104, 12.528], [6.451, 1.424, 6.784], [1.359, 9.303, 16.073], [4.251, 2.007, 13.079], [10.213, 9.863, 7.342], [0.785, 5.521, 10.892], [0.743, 3.906, 10.676], [1.187, 9.284, 5.265], [5.23, 5.874, 9.584], [3.879, 3.289, 12.23], [9.506, 5.06, 7.596], [9.948, 6.01, 10.045], [5.011, 8.442, 13.914], [5.422, 9.258, 8.183], [1.712, 4.614, 7.322], [3.032, 2.526, 6.59], [6.487, 8.022, 6.133], [5.645, 2.652, 6.072], [3.713, 6.52, 9.716], [9.346, 2.083, 6.046], [3.34, 6.514, 8.163], [2.411, 8.58, 6.137], [6.914, 4.845, 7.331], [7.56, 10.402, 12.792], [8.411, 7.38, 7.869], [0.596, 9.588, 9.719], [9.721, 10.395, 11.599], [1.708, 2.666, 10.331], [0.404, 7.352, 8.266], [8.251, 6.157, 5.547], [1.647, 2.975, 7.344], [6.047, 0.08, 5.98], [3.764, 9.375, 11.228], [5.942, 1.275, 8.317], [6.873, 3.984, 11.637], [10.173, 9.781, 5.721], [5.834, 10.422, 9.27], [8.738, 3.546, 5.562], [4.555, 10.477, 10.31], [0.667, 8.96, 8.286], [2.967, 4.401, 13.025], [2.208, 9.72, 11.627], [8.334, 8.152, 11.555], [5.58, 9.522, 15.009], [2.03, 4.358, 22.332], [9.027, 4.352, 22.338], [0.278, 0.216, 22.041], [0.283, 6.941, 23.434], [7.59, 7.349, 19.809], [5.468, 9.494, 20.194], [7.281, 5.467, 22.054], [7.391, 3.335, 19.579], [7.281, 0.218, 22.047], [5.532, 5.798, 23.865], [0.262, 2.938, 21.85], [3.779, 1.688, 23.433], [9.599, 8.205, 14.775], [2.028, 0.548, 23.851], [4.095, 1.258, 18.833], [5.527, 2.986, 23.818], [3.436, 6.656, 18.501], [2.038, 8.241, 23.797], [3.797, 8.19, 21.845], [0.274, 1.69, 23.433], [1.999, 4.23, 20.254], [3.788, 6.943, 23.433], [7.276, 5.474, 18.899], [9.034, 8.238, 23.811], [8.862, 9.306, 20.095], [2.034, 5.801, 23.857], [2.022, 2.988, 23.8], [5.534, 9.603, 22.329], [9.869, 6.044, 17.316], [9.03, 0.543, 23.858], [3.783, 0.218, 22.039], [5.538, 8.24, 23.808], [5.274, 5.554, 18.45], [8.769, 0.139, 18.357], [5.533, 4.352, 22.341], [5.444, 3.828, 15.23], [3.482, 2.983, 19.722], [1.74, 1.991, 19.067], [1.205, 4.871, 14.1], [5.525, 0.543, 23.856], [9.053, 4.155, 20.313], [0.127, 4.428, 17.969], [7.277, 1.689, 23.44], [9.175, 2.065, 18.774], [9.029, 9.602, 22.331], [6.676, 0.007, 17.494], [9.036, 5.796, 23.862], [3.787, 2.939, 21.852], [2.151, 9.092, 20.131], [3.785, 5.465, 22.048], [0.254, 8.424, 19.607], [5.466, 6.656, 16.727], [5.405, 3.993, 20.119], [10.473, 0.234, 14.317], [9.021, 2.986, 23.816], [7.275, 2.936, 21.855], [2.031, 9.607, 22.325], [0.25, 10.17, 18.635], [0.28, 5.464, 22.048], [3.911, 8.15, 19.706], [6.883, 1.347, 19.714], [0.239, 3.26, 19.537], [9.275, 10.133, 16.548], [0.811, 7.436, 17.936], [3.922, 3.998, 17.973], [5.933, 8.64, 16.835], [7.454, 8.174, 18.037], [0.277, 8.189, 21.848], [7.286, 6.943, 23.44], [7.356, 3.692, 15.914], [7.287, 8.187, 21.85], [0.67, 6.046, 15.664], [4.232, 9.176, 17.826], [3.761, 7.545, 14.475], [2.948, 1.962, 16.223], [4.777, 5.561, 14.002], [0.081, 3.38, 14.031], [2.195, 0.35, 17.64], [5.521, 6.896, 19.958], [2.402, 7.238, 16.454], [2.98, 4.95, 15.479], [7.773, 2.086, 14.879], [5.647, 0.366, 18.964], [8.452, 5.324, 15.994], [9.461, 6.795, 19.389], [3.779, 3.471, 16.22], [7.254, 2.505, 12.162], [9.38, 1.683, 13.328], [6.165, 7.315, 13.668], [6.106, 1.132, 13.672], [8.494, 6.985, 13.291], [6.691, 3.284, 17.67]]}, "structure_after_r2SCAN": {"cell_angstrom": [10.5, 10.5, 29.0], "elements": "O O O O O O Si Si Si O O O Si O Si Si Si Si O O O O O Si O O O Si O O Si O O O Si O O O Si O O Si O O O O O Si Si O Si O O O O O Si O O Si O Si O Si Si Si O O Si O O O O Hf Hf O Hf Hf O O Hf O O O Hf O O O O O O O Hf O Hf O O O O O Hf Hf O O O Hf Hf Hf O Hf O Hf O O O Hf O Hf O O O O O Hf O O O O O Hf O O Hf O Hf O O O Hf O O Hf Hf O O O O O Ho O Ho O Ho O O Ti O O Ti O Ho O Ho Ho O", "tags": "110011000000110100011000011101011011011011000001000010111000010101010111122221121222212121222121212221222112111121121212212111122212111111112212111111111111111111111", "positions_angstrom": [[0.505, 5.799, 12.35], [2.367, 5.879, 10.414], [2.245, 6.961, 5.922], [9.739, 0.756, 5.135], [0.998, 1.384, 11.183], [5.204, 4.059, 11.827], [4.377, 3.445, 6.703], [8.325, 4.834, 6.484], [2.793, 5.748, 6.85], [3.972, 4.904, 6.071], [1.731, 2.239, 8.774], [9.006, 8.667, 5.463], [8.128, 9.672, 11.302], [7.03, 10.099, 10.146], [6.05, 4.673, 8.712], [10.745, 9.393, 14.577], [5.438, 9.182, 6.54], [8.047, 7.608, 6.26], [8.058, 1.578, 6.906], [3.236, 2.767, 10.665], [3.913, 7.928, 10.394], [2.16, 9.079, 7.673], [0.265, 2.458, 6.712], [9.608, 6.411, 8.495], [4.755, 3.789, 8.264], [7.021, 4.118, 9.917], [4.879, 9.356, 12.26], [0.729, 10.237, 11.281], [3.973, 8.956, 5.864], [7.342, 4.942, 12.641], [6.451, 1.424, 6.784], [1.73, 9.15, 15.258], [4.287, 1.785, 12.895], [10.213, 9.863, 7.342], [0.83, 5.443, 10.79], [0.776, 3.836, 10.644], [1.187, 9.284, 5.265], [5.249, 5.861, 9.593], [3.892, 3.074, 12.084], [9.506, 5.06, 7.596], [9.966, 5.952, 10.022], [5.154, 8.499, 13.589], [5.422, 9.258, 8.183], [1.712, 4.614, 7.322], [3.032, 2.526, 6.59], [6.487, 8.022, 6.133], [5.645, 2.652, 6.072], [3.728, 6.505, 9.688], [9.346, 2.083, 6.046], [3.34, 6.514, 8.163], [2.411, 8.58, 6.137], [6.914, 4.845, 7.331], [7.686, 10.28, 12.758], [8.411, 7.38, 7.869], [0.682, 9.461, 9.8], [9.51, 10.529, 11.119], [1.687, 2.542, 10.324], [0.404, 7.352, 8.266], [8.251, 6.157, 5.547], [1.647, 2.975, 7.344], [6.047, 0.08, 5.98], [3.771, 9.396, 11.055], [5.942, 1.275, 8.317], [6.823, 3.832, 11.532], [10.173, 9.781, 5.721], [5.747, 10.444, 9.232], [8.738, 3.546, 5.562], [4.386, 10.555, 10.108], [0.667, 8.96, 8.286], [2.973, 4.156, 12.858], [2.311, 9.688, 11.595], [8.392, 8.094, 11.382], [5.547, 9.62, 14.704], [2.418, 4.126, 21.542], [9.415, 4.12, 21.548], [0.666, -0.015, 21.25], [0.672, 6.71, 22.643], [7.93, 7.176, 19.027], [5.913, 9.247, 19.411], [7.67, 5.235, 21.263], [7.805, 3.118, 18.766], [7.67, -0.014, 21.257], [5.921, 5.566, 23.074], [0.651, 2.706, 21.059], [4.168, 1.457, 22.643], [9.861, 8.114, 14.266], [2.416, 0.317, 23.06], [4.424, 0.87, 17.927], [5.915, 2.754, 23.027], [3.756, 6.344, 17.79], [2.427, 8.01, 23.006], [4.186, 7.959, 21.055], [0.663, 1.458, 22.642], [2.431, 3.959, 19.462], [4.176, 6.712, 22.642], [7.721, 5.229, 18.234], [9.422, 8.007, 23.02], [9.16, 9.144, 19.238], [2.422, 5.57, 23.066], [2.41, 2.756, 23.009], [5.922, 9.371, 21.538], [10.032, 5.984, 16.807], [9.418, 0.312, 23.068], [4.171, -0.014, 21.248], [5.926, 8.008, 23.018], [5.652, 5.178, 17.744], [9.181, 0.083, 17.391], [5.921, 4.121, 21.551], [5.525, 3.555, 14.646], [3.85, 2.59, 18.971], [2.075, 1.701, 18.39], [1.213, 4.597, 13.848], [5.913, 0.311, 23.066], [9.458, 3.885, 19.561], [0.421, 4.323, 17.282], [7.666, 1.458, 22.65], [9.535, 1.931, 17.922], [9.417, 9.371, 21.541], [7.222, -0.55, 16.755], [9.425, 5.564, 23.072], [4.176, 2.707, 21.062], [2.53, 8.874, 19.301], [4.174, 5.234, 21.258], [0.578, 8.316, 18.895], [5.798, 6.089, 15.906], [5.788, 3.709, 19.352], [10.837, -0.261, 13.16], [9.409, 2.755, 23.026], [7.664, 2.704, 21.065], [2.42, 9.376, 21.535], [0.568, 10.008, 17.784], [0.668, 5.232, 21.257], [4.302, 7.862, 18.915], [7.208, 1.132, 18.712], [0.653, 3.094, 18.774], [9.836, 10.374, 15.53], [1.018, 7.363, 17.258], [4.246, 3.643, 17.302], [6.431, 8.111, 15.988], [8.075, 7.572, 17.01], [0.666, 7.957, 21.057], [7.674, 6.712, 22.649], [7.551, 3.789, 15.098], [7.676, 7.956, 21.06], [0.846, 5.987, 15.176], [4.827, 8.702, 17.08], [3.945, 7.464, 13.952], [2.801, 1.898, 15.577], [5.058, 5.534, 13.696], [-0.089, 3.226, 13.731], [2.482, 0.173, 16.866], [5.925, 6.651, 19.14], [2.656, 7.028, 15.879], [3.166, 4.922, 15.132], [7.905, 1.977, 14.54], [6.025, 0.006, 18.078], [8.72, 5.406, 15.333], [9.861, 6.586, 18.951], [3.859, 3.29, 15.56], [7.342, 2.387, 11.963], [9.358, 1.481, 12.984], [6.491, 7.45, 13.782], [6.17, 1.008, 13.525], [8.724, 6.825, 13.036], [6.955, 3.329, 16.884]]}, "notes_on_the_results": {"known_limit": "Where our DFT code holds a lanthanide's 4f shell in the core, it uses pslibrary's PAW files with an added f projector. That projector was set by agreement with VASP, so a repeat in VASP isn't wholly independent. "}, "run_times": ["melt and quench of 2 cells with the learned potential PET-MAD, 64 runs (165 atoms): 2,099 to 6,058 s each on 4 vCPUs (AMD EPYC, Intel Xeon).", "r²SCAN relaxation in our DFT code, 128 runs (165 atoms): 140 to 911 s each on 16 vCPUs (AMD EPYC, Intel Xeon).", "HSE06 single point in our DFT code, 4 runs (165 atoms): 481 to 736 s each on 16 vCPUs (AMD EPYC)."]}